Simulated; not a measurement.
{"formula": "HfS2", "space_group": "P2_1/m", "property": "Seebeck coefficient against doping and temperature", "of": {"carriers": "electrons"}, "method": {"name": "Boltzmann equation at a constant relaxation time, on HSE06's bands with spin–orbit coupling, as our own script fitted them to its levels and r²SCAN's", "program": "The DFT code and BoltzTraP2 26.3.1", "known_error": "In our only tests with gaps over 1 eV in r²SCAN, on three oxides and TiCoSb, whose gaps reach 2.2 eV, it fell short of all 14 measured coefficients, typically by a third."}, "notes": ["BoltzTraP2 interpolated the bands from 592 k-points that symmetry leaves distinct, and misses further points near the edges by about 1 meV.", "Each mass is that of one parabolic band with as many electrons and the same conductivity or Seebeck coefficient.", "The values without an axis are for grains of all orientations side by side. In so low a symmetry the axes are the conductivity's principal ones, which are found anew at each doping and temperature.", "While one sign of carrier conducts, the coefficient depends on how the relaxation time changes with energy, and not on its length. The second set of values has scattering in proportion to the density of states, which in doped crystals missed measurements by more, nearly always falling short, and sometimes had the wrong sign.", "Doping only moves the Fermi level in the static crystal's bands, which is crude at 10²¹ per cm³. Phonon drag and polarons are left out, and whether the crystal can be so doped or so heated isn't calculated.", "The remaining notes are on the crystal's structure and ground state.", "The gap in r²SCAN is typically 20 to 30% too narrow, by our tests."], "structure": {"cell": {"a": 5.064, "b": 3.813, "c": 6.559, "beta": 107.84}, "sites": [["Hf", "2e", 0.1412, 0.25, 0.274], ["S", "2e", 0.7253, 0.25, 0.4321], ["S", "2e", 0.7335, 0.25, 0.9334]], "relaxed_in": "r²SCAN", "starting_structure": "a calculated one from the Alexandria database"}, "values": {"net_doping_per_cm3": [1e+18, 1e+19, 1e+20, 1e+21], "seebeck_coefficient_microvolt_per_K": {"300 K": [-425, -233, -79, -50], "600 K": [-526, -330, -160, -89], "900 K": [-613, -416, -237, -125]}, "seebeck_coefficient_with_scattering_by_density_of_states_microvolt_per_K": {"300 K": [-375, -187, -46, 14], "600 K": [-461, -266, -87, 32], "900 K": [-519, -322, -134, 12]}, "seebeck_coefficient_by_axis_microvolt_per_K": {"best conducting": {"300 K": [-424, -231, -77, -42], "600 K": [-519, -323, -150, -80], "900 K": [-599, -403, -222, -115]}, "second": {"300 K": [-431, -239, -88, -63], "600 K": [-546, -352, -186, -108], "900 K": [-649, -453, -274, -152]}, "third": {"300 K": [-427, -234, -83, -58], "600 K": [-540, -345, -181, -95], "900 K": [-635, -439, -260, -127]}}, "conductivity_over_relaxation_time_1e18_per_ohm_m_s": {"300 K": [0.066, 0.66, 6.0, 38], "600 K": [0.06, 0.59, 5.5, 34], "900 K": [0.049, 0.48, 4.5, 29]}, "conductivity_over_relaxation_time_by_axis_1e18_per_ohm_m_s": {"best conducting": {"300 K": [0.15, 1.5, 13, 65], "600 K": [0.13, 1.3, 12, 60], "900 K": [0.1, 1.0, 9.0, 53]}, "second": {"300 K": [0.026, 0.26, 2.6, 25], "600 K": [0.026, 0.26, 2.6, 22], "900 K": [0.024, 0.24, 2.4, 20]}, "third": {"300 K": [0.025, 0.25, 2.3, 23], "600 K": [0.024, 0.24, 2.3, 19], "900 K": [0.021, 0.21, 2.0, 16]}}, "fermi_level_above_the_conduction_band_bottom_eV": {"300 K": [-0.06, 0.0, 0.12, 0.35], "600 K": [-0.19, -0.06, 0.09, 0.33], "900 K": [-0.34, -0.16, 0.03, 0.28]}, "conductivity_mass_in_electron_masses": {"300 K": [0.43, 0.43, 0.47, 0.75], "600 K": [0.47, 0.47, 0.52, 0.83], "900 K": [0.58, 0.58, 0.63, 0.96]}, "seebeck_mass_in_electron_masses": {"300 K": [0.59, 0.59, 0.59, 1.7], "600 K": [0.64, 0.65, 0.72, 1.6], "900 K": [0.84, 0.85, 0.94, 1.6]}, "highest_power_factor_over_relaxation_time_1e10_W_per_m_K2_s": {"300 K": 9.5, "600 K": 27, "900 K": 46}, "doping_at_that_power_factor_per_cm3": {"300 K": 9e+20, "600 K": 1e+21, "900 K": 1e+21}, "seebeck_coefficient_at_that_power_factor_microvolt_per_K": {"300 K": -52, "600 K": -89, "900 K": -125}, "with_a_coefficient_of_at_least_100_microvolt_per_K": {"highest_power_factor_over_relaxation_time_1e10_W_per_m_K2_s": {"300 K": 4.3, "600 K": 25}, "doping_at_that_power_factor_per_cm3": {"300 K": 3e+19, "600 K": 7e+20}, "seebeck_coefficient_at_that_power_factor_microvolt_per_K": {"300 K": -141, "600 K": -100}}, "gap_of_these_bands_eV": 1.97}, "ground_state": {"method": "r²SCAN", "program": "dft", "energy_above_hull_meV_per_atom": 80, "magnetic_order": "none"}, "notes_on_the_results": {"notes": ["The bands are r²SCAN's, corrected by a fit to HSE06's own levels at 54 k-points. Near the edges the fit misses a point that is left out of it by about 3 meV, on average.", "The bands have a gap of 1.97 eV, against a gap of 1.47 eV in r²SCAN with spin–orbit coupling.", "Within 0.3 eV of their bottom, the conduction bands have minima at the zone-boundary point k = (0.5, 0, 0) (one valley) and at a point near k = (0.2, 0.35, 0.13) (4 valleys, 0.26 eV higher). Here k is in the reciprocal axes of the conventional cell. Valleys with a barrier of under 15 meV between them count as one.", "The highest power factor is sought among the dopings of 10¹⁷ to 10²¹ per cm³ that give the coefficient the carriers' own sign, and leave the Fermi level within 0.5 eV of the gap. At 600 and 900 K it is still rising at one of those limits. At 300 and 600 K its coefficient is under 100 μV/K in size, so the carriers' own conduction of heat would leave a poor thermoelectric.", "The remaining notes are on the crystal's structure and ground state.", "The crystal lies 80 meV per atom above another structure of this formula, one from the Materials Project in space group P-3m1."]}, "run_times": {"this_property": ["r²SCAN+SOC single point with band energies, 5 runs (6 atoms, 72 k-points): from 11 s (bands at 98 k-points) to 15 s (bands at 151 k-points) on 16 vCPUs (AMD EPYC), summing to 64 s.", "r²SCAN+SOC single point with band energies, 2 runs (6 atoms, 72 k-points): 11 s (bands at 5 k-points) and 14 s (bands at 18 k-points) on 4 vCPUs (AMD EPYC).", "Gaussian-process model of a hybrid's correction to the bands, 3 runs: 1 to 2 s each on 4 vCPUs (AMD EPYC), summing to 5 s.", "HSE06+SOC single point with band energies, 2 runs (6 atoms, 50 k-points, light settings): 47 s (bands at 20 k-points) and 54 s (bands at 16 k-points) on 16 vCPUs (AMD EPYC).", "BoltzTraP2, band interpolation and Boltzmann transport (6 atoms, 8 bands, 592 irreducible k-points): 12 s on 4 vCPUs (AMD EPYC).", "BoltzTraP2, band interpolation and search for valleys (6 atoms, 8 bands, 592 irreducible k-points): 8 s on 4 vCPUs (AMD EPYC).", "Together these used 47 vCPU-minutes."]}}